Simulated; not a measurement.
{"formula": "AgPbPuO5", "space_group": "C2/c", "property": "refractive index and optical absorption", "method": {"name": "r²SCAN by independent particles, moved to HSE06's gap, without excitons, local fields, phonons or spin–orbit coupling", "program": "dft", "known_error": "We have no test on magnets, and in our tests on 54 other crystals with direct gaps over 1.2 eV, it missed the refractive index measured below the gap by 3% on average."}, "notes": ["In a magnet one shift for all transitions is crude, and those within an ion's own shell, which colour many such crystals, are missing. With Pb and Pu, spin–orbit coupling could lower the edge by anything from almost nothing to about 1.2 eV, and no value from this spectrum is corrected for that. If p, d or f levels of Pb and Pu form a band edge, spin–orbit coupling mixes them, which can brighten a weak or forbidden transition, though not one that parity forbids, and can shrink the spread between polarisations. r²SCAN misplaces the f levels of Pu, so the transitions from or to them are unreliable.", "Spin–orbit coupling, which is left out, splits a partly filled f shell, and may change the gap and this spectrum markedly.", "The onsets share the error of HSE06's gap. We have no test on such magnets, and in our tests on four magnetic dioxides of actinides HSE06 missed the measured gap by 0.3 eV on average.", "Coordinates of k are in the reciprocal axes of the conventional cell.", "The remaining notes are on the crystal's structure and ground state.", "A partly filled 5f shell has several states in r²SCAN, and a calculation can end in one that is up to 0.1 eV per atom above the lowest, with another gap and another ranking of the magnetic orders.", "r²SCAN puts the filled 5f levels of plutonium too high and the empty ones too low, so the real gap may be much wider than r²SCAN's, as it was by 1.5 to 2 eV in our tests of three dioxides.", "With spin–orbit coupling a gap in r²SCAN is usually too narrow, so it needn't be nearer the real one than the gap without.", "r²SCAN can choose the wrong magnetic order, or give one to a crystal that really has none."], "caution": "Some of these results are doubtful; see the notes after them.", "values": {"refractive_index_at_long_wavelengths": 2.43, "electronic_permittivity": 5.92, "refractive_index_at_589_nm": 3.03, "refractive_index_at_589_nm_by_polarisation": {"at 23° from a": 2.57, "at 47° from c": 3.22, "along b": 3.25}, "birefringence_at_long_wavelengths": 0.17, "birefringence_at_589_nm": 0.683, "abbe_number": null, "onset_of_direct_absorption_at_1_per_μm_eV": 2.07, "onset_above_band_gap_eV": 0.04, "onset_of_direct_absorption_at_10_per_μm_eV": 2.21, "direct_absorption_at_589_nm_per_μm": 1.9, "efficiency_of_an_ideal_solar_cell_0.5_μm_thick_by_direct_absorption_percent": 20.6}, "structure": {"cell": {"a": 7.672, "b": 9.823, "c": 7.788, "beta": 113.35}, "sites": [["Ag", "4e", 0, 0.0067, 0.25], ["Pb", "4e", 0, 0.4553, 0.25], ["Pu", "4c", 0.25, 0.25, 0], ["O", "4e", 0, 0.6963, 0.25], ["O", "8f", 0.0973, 0.1984, 0.1171], ["O", "8f", 0.2175, 0.4514, 0.0664]], "relaxed_in": "r²SCAN", "starting_structure": "a calculated one from the Alexandria database"}, "ground_state": {"method": "r²SCAN", "program": "dft", "energy_above_hull_meV_per_atom": 67, "magnetic_order": "antiferromagnetic"}, "notes_on_the_results": {"notes": ["Every transition is moved up by 0.98 eV, which makes the least direct gap 2.06 eV, as in HSE06. The band gap in HSE06 is 2.04 eV, and without phonons nothing is absorbed between the two.", "The transition across r²SCAN's least direct gap, at a point near k = (0.57, 0.29, −0.5), is weak: its Kane energy 2|p|²/m is 0.02 eV, as a mean over polarisations. No transition at that point up to 3.0 eV higher has a mean Kane energy of 1 eV.", "Some polarisation reaches 1 per μm at 2.06 eV, and at 2.42 eV all of them do, a spread of 0.36 eV. The first polarisation lies along b and the last at 24° from a, 90° apart.", "Up to 9 eV, the mean ε₂, smoothed by 0.1 eV, has peaks of 5.4 at 3.0 eV, 5.3 at 6.6 eV and 5.3 at 7.4 eV.", "Light of 589 nm lies above the direct gap, so the index there is the real part of a complex one, which we haven't tested and which can change fast with the wavelength. The mean index rises by 0.3471 from 656 to 486 nm, for an Abbe number of 5.9, which doesn't count, since the crystal absorbs at or near those wavelengths.", "Sunlight (AM1.5G) offers 13.8 mA/cm² above the band gap of 2.04 eV, of which a film 500 nm thick on a mirror, with no reflection at its front, absorbs 12.9. With only the radiative loss of a perfect absorber with that gap, a film's efficiency would be 20.6%.", "The remaining notes are on the crystal's structure and ground state.", "The ground state's moments on plutonium are the spins alone, without the orbital moments that spin–orbit coupling brings. The real moments on plutonium, and their order, may be quite different, or they may vanish."]}, "run_times": {"this_property": ["HSE06 single point with band energies (16 atoms, 30 k-points, bands at 8 k-points, spin-polarised): 12 min on 16 vCPUs (Intel Xeon).", "PBEsol+U single point, 2 runs (16 atoms, 12 k-points, spin-polarised): 24 to 31 s each on 4 vCPUs (Intel Xeon).", "PBEsol+U search for the lowest filling of the orbitals (16 atoms, 12 k-points, spin-polarised, light settings): 59 s on 4 vCPUs (Intel Xeon).", "HSE06 single point (16 atoms, 30 k-points, spin-polarised): 5.8 min on 16 vCPUs (Intel Xeon).", "r²SCAN single point with independent-particle optics, 2 runs (16 atoms, 144 k-points, spin-polarised): 1.8 min (1 k-point for the optics, 46 empty bands) and 21 min (79 empty bands, k·p interpolation between the k-points) on 16 vCPUs (Intel Xeon).", "Together these used 11 vCPU-hours."]}}